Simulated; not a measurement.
{"formula": "Fe3Co4", "space_group": "R-3m", "property": "Bader charges", "method": {"name": "r²SCAN, with Bader's analysis of the density", "program": "our DFT code", "known_error": "In our tests on over 100 crystals, our DFT code's and VASP's mean charges of an element differed by 0.01 e in the median, and by about 0.3 e at most, in perchlorates, where our DFT code's match a calculation with all the electrons."}, "notes": ["Sites are numbered by element in the order of the structure's list, and are given only where an element's atoms differ by 0.05 e or more.", "A Bader charge is not an oxidation state: in a salt it's usually smaller, and in an alloy it also counts how the atoms share the space.", "Our own script averages the atoms' charges, and gives any maximum of the density on a bond between two like atoms of a non-metal or metalloid to those atoms.", "Electrons between the atoms, as in an electride, count as an atom's unless the density has a maximum there.", "The remaining notes are on the crystal's structure and ground state.", "r²SCAN puts the magnetic metals Cr, Fe and Co too low in energy beside many of their compounds, so one that has been made can seem unstable, most of all where that element is among its competing phases.", "r²SCAN can give a metal moments that are too large, or that the real one lacks, and can choose the wrong order."], "caution": "The crystal's structure or ground state is in some doubt; see the notes after the results.", "values": {"mean_charges_e": {"Fe": 0.24, "Co": -0.18}, "charges_of_unlike_sites_e": {"Co1": -0.14, "Co2": -0.21}, "mean_basin_volumes_Å3": {"Fe": 10.9, "Co": 11.7}}, "structure": {"cell": {"a": 4, "c": 17.171}, "sites": [["Fe", "3a", 0, 0, 0], ["Fe", "6c", 0, 0, 0.428], ["Co", "6c", 0, 0, 0.1418], ["Co", "6c", 0, 0, 0.2858]], "relaxed_in": "r²SCAN", "starting_structure": "a calculated one from the Alexandria database"}, "ground_state": {"method": "r²SCAN", "program": "our DFT code", "energy_above_hull_meV_per_atom": 21, "magnetic_order": "ferromagnetic"}, "notes_on_the_results": {"notes": ["The remaining notes are on the crystal's structure and ground state.", "Another structure of this formula, one from Alexandria in space group I4/mmm, lies 21 meV per atom below the crystal."]}, "run_times": {"this_property": ["Our DFT code, r²SCAN single point with Bader charges (7 atoms, 1,323 k-points, spin-polarised): 66 s on 4 vCPUs (AMD EPYC)."]}}